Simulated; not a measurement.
{"formula": "Ba2IrH5", "space_group": "I4mm", "property": "effective masses", "method": {"name": "r²SCAN without spin–orbit coupling or phonons, as the bare bands' conductivity masses, averaged over each edge's carriers at 300 K", "program": "The DFT code and BoltzTraP2 26.3.1"}, "notes": ["A carrier's mass is the harmonic mean over directions.", "The distance to the next band is the least at one k-point, among the states within 0.1 eV of the edge.", "Coordinates of k are in the reciprocal axes of the conventional cell."], "caution": "Some of these results are doubtful; see the notes after them.", "values": {"electron_mass_mₑ": 1.0, "electron_masses_by_direction_mₑ": {"in the ab plane": 1.1, "along c": 0.96}, "electron_density_of_states_mass_mₑ": 1.9, "effective_density_of_conduction_states_at_300_K_per_cm3": 6.5e+19, "conduction_bottom_at": "zone-boundary point k = (0.5, 0.5, 0.5)", "distance_to_the_next_conduction_band_eV": 0.66, "hole_mass_mₑ": 1.9, "hole_masses_by_direction_mₑ": {"in the ab plane": 1.3, "along c": 38}, "hole_density_of_states_mass_mₑ": 5.0, "effective_density_of_valence_states_at_300_K_per_cm3": 2.8e+20, "valence_top_at": "zone-boundary point k = (0.5, 0.5, 0.5)", "distance_to_the_next_valence_band_eV": 2.28}, "structure": {"cell": {"a": 5.634, "c": 8.258}, "sites": [["Ba", "4b", 0, 0.5, 0], ["Ir", "2a", 0, 0, 0.2443], ["H", "2a", 0, 0, 0.0279], ["H", "8c", 0.2113, 0.2113, 0.2527]], "relaxed_in": "r²SCAN", "starting_structure": "a calculated one, made by putting other elements into a structure from the Materials Project or the Crystallography Open Database and relaxing it with the learned potential PET-OMat"}, "ground_state": {"method": "r²SCAN", "program": "dft", "energy_above_hull_meV_per_atom": 1, "magnetic_order": "none"}, "notes_on_the_results": {"notes": ["The gap of these bands, 0.46 eV, is well under HSE06's with spin–orbit coupling, 0.79, so their edges may be other states than the real ones, or have other shapes.", "The remaining notes are on the crystal's structure and ground state.", "In r²SCAN, a gap as narrow as this crystal's is often half the real one, or less."], "on_the_method": {"known_error": "These bands' gap is far from HSE06's, which our tests don't cover, and a light band's mass can then be off by a factor of two or more."}}, "run_times": {"this_property": ["r²SCAN single point with band energies (8 atoms, 200 k-points, bands at 50 k-points): 12 s on 4 vCPUs (Intel Xeon).", "r²SCAN single point with band energies, 4 runs (8 atoms, 200 k-points): from 11 s (bands at 252 k-points) to 22 s (bands at 320 k-points) on 16 vCPUs (Intel Xeon), summing to 60 s.", "BoltzTraP2, band interpolation and Boltzmann transport (8 atoms, 2 bands, 480 irreducible k-points): 5 s on 4 vCPUs (AMD EPYC).", "Together these used 17 vCPU-minutes."]}}